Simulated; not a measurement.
{"formula": "C20H15Br2NO", "space_group": "P-1", "property": "Bader charges", "method": {"name": "r²SCAN+rVV10, with Bader's analysis of the density", "program": "our DFT code", "known_error": "In our tests on over 100 crystals, our DFT code's and VASP's mean charges of an element differed by 0.01 e in the median, and by about 0.3 e at most, in perchlorates, where our DFT code's match a calculation with all the electrons."}, "notes": ["Sites are numbered by element in the order of the structure's list, and are given only where an element's atoms differ by 0.05 e or more.", "A Bader charge is not an oxidation state: in a salt it's usually smaller, and in an alloy it also counts how the atoms share the space.", "Our own script averages the atoms' charges, and gives any maximum of the density on a bond between two like atoms of a non-metal or metalloid to those atoms.", "The remaining notes are on the crystal's structure and ground state.", "In a crystal of molecules, the gap in r²SCAN+rVV10 was typically 35 to 45% narrower than by G₀W₀ in our tests."], "caution": "The crystal's structure or ground state is in some doubt; see the notes after the results.", "values": {"mean_charges_e": {"C": 0.06, "H": 0.1, "O": -1.22, "N": -1.36, "Br": -0.05}, "charges_of_unlike_sites_e": {"C1": -0.03, "C2": -0.04, "C3": -0.05, "C4": 0.9, "C5": -0.04, "C6": -0.03, "C7": -0.09, "C8": 0.02, "C9": -0.02, "C10": -0.04, "C11": -0.1, "C12": -0.06, "C13": -0.02, "C14": -0.03, "C15": 0.02, "C16": 0.47, "C17": -0.09, "C18": -0.01, "C19": -0.07, "C20": 0.57, "H1": 0.05, "H2": 0.04, "H3": 0.06, "H4": 0.05, "H5": 0.04, "H6": 0.06, "H7": 0.08, "H8": 0.11, "H9": 0.06, "H10": 0.07, "H11": 0.05, "H12": 0.08, "H13": 0.55, "H14": 0.05, "H15": 0.06}, "mean_basin_volumes_Å3": {"C": 10.7, "H": 6.5, "O": 16.0, "N": 12.7, "Br": 36.4}}, "structure": {"cell": {"a": 7.572, "b": 8.051, "c": 14.516, "alpha": 80.87, "beta": 78.71, "gamma": 81.09}, "sites": [["C", "2i", -0.0405, 0.4543, 0.2142], ["C", "2i", -0.0308, 0.5543, 0.1264], ["C", "2i", 0.0122, 0.9539, 0.2554], ["C", "2i", 0.1647, 0.9302, 0.7394], ["C", "2i", 0.1174, 0.3802, 0.2474], ["C", "2i", 0.1371, 0.5838, 0.0724], ["C", "2i", 0.194, -0.0183, 0.8996], ["C", "2i", 0.2082, 0.5066, 0.5232], ["C", "2i", 0.213, 0.6795, 0.4974], ["C", "2i", 0.2552, 0.8983, 0.8191], ["C", "2i", 0.2956, 0.3958, 0.4597], ["C", "2i", 0.3205, 0.9383, 0.9611], ["C", "2i", 0.2867, 0.4065, 0.1924], ["C", "2i", 0.2949, 0.5112, 0.1057], ["C", "2i", 0.3063, 0.7397, 0.4094], ["C", "2i", 0.3874, 0.4519, 0.3692], ["C", "2i", 0.3916, 0.6275, 0.3463], ["C", "2i", 0.4276, 0.7949, 0.8328], ["C", "2i", 0.4624, 0.8265, 0.9208], ["C", "2i", 0.4538, 0.3157, 0.2245], ["H", "2i", -0.0036, 0.8277, 0.2418], ["H", "2i", 0.0588, 0.9427, 0.3226], ["H", "2i", 0.0697, 0.0678, 0.9113], ["H", "2i", 0.1543, 0.3909, 0.8998], ["H", "2i", 0.1151, 1.0036, 0.1982], ["H", "2i", 0.1713, 0.5681, 0.7437], ["H", "2i", 0.137, 0.4568, 0.5918], ["H", "2i", 0.1479, 0.7675, 0.5466], ["H", "2i", 0.1097, 0.2977, 0.3145], ["H", "2i", 0.1457, 0.6633, 0.0044], ["H", "2i", 0.3096, 0.982, 0.0289], ["H", "2i", 0.3167, 0.8736, 0.3898], ["H", "2i", 0.4045, 0.7494, 0.6679], ["H", "2i", 0.426, 0.5366, 0.065], ["H", "2i", 0.4191, 0.2285, 0.0488], ["O", "2i", 0.2251, 0.8681, 0.6637], ["N", "2i", 0.517, 0.667, 0.6901], ["Br", "2i", 0.288, 0.1613, 0.4993], ["Br", "2i", 0.477, 0.2773, 0.7697]], "relaxed_in": "r²SCAN+rVV10", "starting_structure": "a measured one from the Crystallography Open Database"}, "ground_state": {"method": "r²SCAN+rVV10", "program": "our DFT code", "energy_above_hull_meV_per_atom": 254, "magnetic_order": "none"}, "notes_on_the_results": {"notes": ["The basins leave out 3% of the cell, where the density is under 0.001 electrons per bohr³.", "The remaining notes are on the crystal's structure and ground state.", "Its volume ends 6% smaller and its cell's a ends 7% shorter than in the measured structure from which it began. The calculation leaves out thermal and zero-point expansion."]}, "run_times": {"this_property": ["Our DFT code, r²SCAN+rVV10 single point with Bader charges (78 atoms, 60 k-points): 51 s on 16 vCPUs (AMD EPYC)."]}}